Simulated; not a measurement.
{"formula": "Zr2Te", "space_group": "Pnma", "property": "electric field gradients and quadrupole couplings", "method": {"name": "r²SCAN", "program": "dft", "known_error": "In our tests on 74 crystals, 83 quadrupole couplings of various elements lay typically 10% from the measured ones, and within 25% four times in five, though small ones can be far off."}, "notes": ["The gradients are for atoms at rest. Vzz is the tensor's principal value of largest size. A coupling is the size of eQVzz/h, for the isotope's tabulated quadrupole moment Q (Stone, IAEA, INDC(NDS)-0833, 2021). A site's number counts its element's sites in the structure's order.", "Spin–orbit coupling is left out, which can move the gradients at and beside Te. In our tests it moved some heavy elements' by next to nothing, and Bi's in Bi₂Se₃ by over half."], "caution": "Some of these results are doubtful; see the notes after them.", "values": {"sites": {"Zr1": {"Vzz_1e21_V_per_m2": 4.2, "asymmetry": 0.85, "Vzz_axis": "at 41° to its shortest bond (to Te)", "isotope": "91Zr", "quadrupole_coupling_size_MHz": 17.9, "highest_NQR_line_MHz": 4.85}, "Zr2": {"Vzz_1e21_V_per_m2": -7.41, "asymmetry": 0.43, "Vzz_axis": "at 68° to its shortest bond (to Te)", "isotope": "91Zr", "quadrupole_coupling_size_MHz": 31.6, "highest_NQR_line_MHz": 9.15}, "Zr3": {"Vzz_1e21_V_per_m2": -7.54, "asymmetry": 0.14, "Vzz_axis": "towards a neighbouring Te", "isotope": "91Zr", "quadrupole_coupling_size_MHz": 32.1, "highest_NQR_line_MHz": 9.58}, "Zr4": {"Vzz_1e21_V_per_m2": -5.33, "asymmetry": 0.69, "Vzz_axis": "along b", "isotope": "91Zr", "quadrupole_coupling_size_MHz": 22.7, "highest_NQR_line_MHz": 6.32}, "Zr5": {"Vzz_1e21_V_per_m2": -6.4, "asymmetry": 0.47, "Vzz_axis": "at 68° to its shortest bond (to Te)", "isotope": "91Zr", "quadrupole_coupling_size_MHz": 27.2, "highest_NQR_line_MHz": 7.86}, "Zr6": {"Vzz_1e21_V_per_m2": -3.27, "asymmetry": 0.11, "Vzz_axis": "towards a neighbouring Te", "isotope": "91Zr", "quadrupole_coupling_size_MHz": 13.9, "highest_NQR_line_MHz": 4.16}, "Te1": {"Vzz_1e21_V_per_m2": 4.15, "asymmetry": 0.44}, "Te2": {"Vzz_1e21_V_per_m2": 7.89, "asymmetry": 0.71}, "Te3": {"Vzz_1e21_V_per_m2": 7.67, "asymmetry": 0.87}}}, "structure": {"cell": {"a": 20.027, "b": 3.863, "c": 10.722}, "sites": [["Zr", "4c", 0.0154, 0.25, 0.1089], ["Zr", "4c", 0.1043, 0.25, 0.8533], ["Zr", "4c", 0.1586, 0.25, 0.5425], ["Zr", "4c", 0.276, 0.25, 0.2487], ["Zr", "4c", 0.3545, 0.25, 0.5788], ["Zr", "4c", 0.4673, 0.25, 0.8891], ["Te", "4c", 0.1306, 0.25, 0.2808], ["Te", "4c", 0.2395, 0.25, 0.9636], ["Te", "4c", 0.4271, 0.25, 0.1617]], "relaxed_in": "r²SCAN", "starting_structure": "a calculated one from the Materials Project"}, "ground_state": {"method": "r²SCAN", "program": "dft", "energy_above_hull_meV_per_atom": 1, "magnetic_order": "none"}, "notes_on_the_results": {"notes": ["At Te1, Te2 and Te3, a coarser mesh of k-points may change the gradient by up to a quarter, or by 0.04 × 10²¹ V/m² where it is small.", "Where the asymmetry is near 1, Vzz's sign and axis say little."]}, "run_times": {"this_property": ["r²SCAN single point with electric field gradients, 2 runs (36 atoms): 39 s (84 k-points) and 55 s (120 k-points) on 16 vCPUs."]}}